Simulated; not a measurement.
{"material": "Pm-3m FeRh(110) on Pm-3m ThRh₃(110)", "family": "joints between two conductors", "design": {"substrate": "ThRh3", "film": "FeRh", "fit": 1}, "method": "One abrupt interface between two stoichiometric slabs in vacuum, at 0 K, with the film strained to the substrate. Indices are on the axes of each space group's standard setting. Each crystal was relaxed beforehand in r²SCAN+rVV10 in VASP. The learned potential PET-MAD ranked its faces and endings, and with D3 chose the arrangement, and but for magnetic metals and some other magnets set the film's thinning and inner displacements and each slab's far face, which DFT holds as they are. r²SCAN+rVV10 in our DFT code (PAW, 480 eV, dipole correction) relaxed up to 6 Å on each side of the interface, and the same atoms of each slab alone, for up to three pairs of endings. The values are those of the pair with the highest work of separation less the cost of its two cuts, which is the potential's less what the bare slabs gain in DFT.", "check_against_measurements": {"summary": "The works were compared with published values for 30 pairs. The 6 pairs of solid elements, whose values rest on estimated surface energies, were 0.27 J/m² off (root mean square), but the 24 of a metal on a carbide, nitride or boride, mostly measured as liquid drops and then raised by 28% (the median by which the solid metals' calculated surface energies exceed their liquids' measured surface tensions), were 1.3 J/m² too high on average, and their differences hardly beat predicting none (1.15 against 1.26 J/m²). The work functions of 41 faces, nearly all of elements, were 0.31 eV off, and 0.11 eV too low on average. Works between other compounds, and the distance, are unchecked. About a fifth of the library was added after this comparison: most of its magnets, ordered alloys and semimetals, every crystal of over 24 atoms, and those with Pr, Nd or a noble gas.", "properties": {"work of separation": {"bar": "missed, with an error in a change of 1.18 J/m², against a bar of 0.45 and 1.44 for predicting no change", "least_change_taken_as_resolved": "1.45 J/m²"}, "contact potential": {"bar": "missed, with an error in a change of 0.41 eV, against a bar of 0.30 and 0.82 for predicting no change", "least_change_taken_as_resolved": "0.45 eV"}}}, "warnings": ["r²SCAN often makes a magnetic metal's moments too large, as it may FeRh's.", "Nothing tests how far the two crystals would react in time, or whether this interface could be grown. Other faces, endings or oxygen contents can give very different values."], "substrate": {"formula": "ThRh3", "space_group": "Pm-3m", "lattice_lengths_A": [4.095, 4.095, 4.095], "face": "(110)", "cells_in_the_ending": 1, "outer_planes_before_relaxing": "Rh₂, ThRh at 1.4 Å, Rh₂ at 2.9 Å", "on_the_relaxed_bare_face": "each element's outermost atom lies at a depth of 0.0 Å for Rh and 1.0 Å for Th", "bare_work_function_eV": 4.29}, "film": {"formula": "FeRh", "space_group": "Pm-3m", "lattice_lengths_A": [2.984, 2.984, 2.984], "face": "(110)", "cells_in_the_ending": 1, "outer_planes_before_relaxing": "FeRh, FeRh at 2.1 Å", "on_the_relaxed_bare_face": "each element's outermost atom lies at a depth of 0.0 Å for Fe and 0.2 Å for Rh", "note": "The lattice lengths are the unstrained crystal's, and the bare levels the strained film's.", "bare_work_function_eV": 5.0}, "fit": "2 cells of FeRh(110) on 1 of ThRh₃(110), with [1-10] along [001], in 23.7 Å² and 40 atoms; the film is strained by −3.0% and −3.0% in the plane and +3.3% along its normal", "values": {"work_of_separation_J_per_m2": 4.44, "shortest_distance_across_A": 2.45, "contact_potential_eV": 0.71}, "standard_errors": {}, "definitions": {"work_of_separation_J_per_m2": "The energy to part the interface into two relaxed slabs, with the film still strained.", "shortest_distance_across_A": "The shortest distance between an atom of the substrate and one of the film.", "contact_potential_eV": "The film's work function less the substrate's, on the bare faces that join."}, "search": ["the learned potential PET-MAD, with D3's dispersion, relaxed 30 placings of 3 pairs of endings, and has a work of separation of 5.19 J/m² for this one", "ThRh₃ ends, before relaxing and in one cell of its face, in Rh₂, ThRh at 1.4 Å, Rh₂ at 2.9 Å", "FeRh ends, before relaxing and in one cell of its face, in FeRh, FeRh at 2.1 Å", "the potential has no spin, and was given V in place of Fe", "in the search, magnetic FeRh kept its bulk's structure throughout"], "other_endings": ["in the same DFT with ThRh₃ ending in Rh, ThRh at 1.4 Å, Rh₂ at 2.9 Å (the cut goes through a plane of Rh₂, and leaves it partly filled, with Rh), which ranks 0.91 J/m² behind: contact potential +1.13 eV and work of separation 3.61 J/m², with a bare work function of 3.87 eV for ThRh₃ and Fe–Rh nearest across (its joined cell's furthest atom, of Rh, moved 0.69 Å)"], "bonding": "shortest distance across 2.45 Å (Fe–Rh, the film's atom first); contacts within 1.17 times their covalent radii and 0.7 Å of both atoms' shortest: Fe–Rh 16.9 per nm² at 2.45–2.46 Å, Rh–Rh 16.9 per nm² at 2.84 Å, Rh–Th 8.4 per nm² at 3.48 Å", "magnetism": ["bulk FeRh is ferromagnetic, with 3.4 µB on Fe and 1.1 µB on Rh and 4.4 µB for each formula unit, which came lowest from 4 collinear starts in VASP's r²SCAN before it was relaxed, by 55 meV for each magnetic atom; longer and non-collinear orders weren't tried, and the real crystal's may differ", "in our DFT code's spheres, which differ from VASP's, its magnetic atoms nearest the interface have 3.3 µB on Fe, against 3.4 µB on Fe at the bare face; inside the slab they have 3.4 µB on Fe", "with spins started as in the bulk, the joined cell has 52.2 µB, and its parts 52.1"], "moments_of_the_structures_atoms_bohr_magnetons": [0.01, -0.08, -0.06, -0.06, 0.01, -0.04, -0.07, -0.08, 0.01, -0.11, -0.1, -0.1, -0.02, 0.01, 0.43, 0.43, 3.42, 0.99, 3.4, 1.08, 3.39, 1.09, 3.39, 1.09, 3.39, 1.09, 3.3, 0.98, 3.42, 0.99, 3.4, 1.08, 3.38, 1.09, 3.39, 1.09, 3.4, 1.09, 3.33, 0.98], "structure": {"cell_A": [[4.095, 0.0, 0.0], [0.0, 5.791, 0.0], [0.0, 0.0, 35.84]], "symbols": "Th Rh Rh Rh Th Rh Rh Rh Th Rh Rh Rh Th Rh Rh Rh Fe Rh Fe Rh Fe Rh Fe Rh Fe Rh Fe Rh Fe Rh Fe Rh Fe Rh Fe Rh Fe Rh Fe Rh", "substrate_atoms": 16, "positions_from_the_learned_potential_A": [[0.0, 0.0, 6.55], [4.09, 2.89, 6.61], [2.05, 1.41, 7.87], [2.05, 4.37, 7.86], [4.09, 2.9, 9.36], [4.09, 5.79, 9.35], [2.05, 4.34, 10.82], [2.05, 1.45, 10.82], [0.0, 0.0, 12.26], [4.09, 2.9, 12.24], [2.05, 1.46, 13.68], [2.05, 4.33, 13.68], [0.01, 2.9, 15.11], [0.0, 0.0, 15.25], [2.05, 4.44, 16.47], [2.05, 1.36, 16.47], [4.09, 0.0, 29.29], [2.05, 1.45, 29.29], [2.05, 0.0, 27.11], [4.09, 1.45, 27.11], [4.09, 0.0, 24.93], [2.05, 1.45, 24.93], [2.05, 0.0, 22.75], [4.09, 1.45, 22.75], [4.09, 0.0, 20.57], [2.05, 1.45, 20.57], [2.05, 0.0, 18.39], [4.09, 1.45, 18.39], [4.09, 2.9, 29.29], [2.05, 4.35, 29.29], [2.05, 2.9, 27.11], [4.09, 4.35, 27.11], [4.09, 2.9, 24.93], [2.05, 4.35, 24.93], [2.05, 2.9, 22.75], [4.09, 4.35, 22.75], [4.09, 2.9, 20.57], [2.05, 4.35, 20.57], [2.05, 2.9, 18.39], [4.09, 4.35, 18.39]], "relaxed_positions_A": [[0.0, 0.0, 6.55], [4.09, 2.89, 6.61], [2.05, 1.41, 7.87], [2.05, 4.37, 7.86], [4.09, 2.9, 9.36], [4.09, 5.79, 9.35], [2.05, 4.34, 10.82], [2.05, 1.45, 10.82], [-0.0, -0.0, 12.27], [4.09, 2.89, 12.23], [2.05, 1.48, 13.67], [2.05, 4.3, 13.67], [-0.0, 2.89, 15.19], [0.0, -0.0, 15.18], [2.05, 4.46, 16.4], [2.05, 1.33, 16.4], [4.09, -0.0, 29.18], [2.05, 1.44, 29.18], [2.05, -0.0, 27.0], [4.09, 1.44, 27.0], [4.09, -0.0, 24.82], [2.05, 1.44, 24.82], [2.05, -0.0, 22.67], [4.1, 1.45, 22.66], [4.1, -0.0, 20.48], [2.05, 1.45, 20.54], [2.05, -0.0, 18.45], [4.1, 1.45, 18.36], [4.09, 2.89, 29.18], [2.05, 4.34, 29.18], [2.05, 2.89, 27.0], [4.09, 4.34, 27.0], [4.09, 2.89, 24.82], [2.05, 4.34, 24.82], [2.05, 2.89, 22.68], [4.1, 4.34, 22.66], [4.1, 2.89, 20.45], [2.05, 4.33, 20.54], [2.05, 2.89, 18.3], [4.1, 4.33, 18.36]], "largest_force_eV_per_A": 0.043}, "notes_on_the_results": {"warnings": ["Real FeRh is ferromagnetic only above about 370 K, and an antiferromagnet below that (Barton et al., Sci. Rep. 7, 44397)."]}, "run_times": ["structure search with the learned potential PET-MAD and D3 (40 atoms): 127 s on 16 vCPUs (Intel Xeon).", "r²SCAN+rVV10 relaxation of a slab in our DFT code, 5 runs (16 to 40 atoms): 25 to 629 s each on 16 vCPUs (AMD EPYC, Intel Xeon).", "r²SCAN+rVV10 single point of a slab in our DFT code, 5 runs (16 to 40 atoms): 13 to 476 s each on 16 vCPUs (AMD EPYC, Intel Xeon)."]}